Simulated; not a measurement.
{"formula": "K4Er3ScO8", "space_group": "R-3m", "property": "relaxed structure and formation energy", "method": {"name": "r²SCAN", "program": "our DFT code", "known_error": "On compounds of trivalent lanthanides with 4f in the core in our tests, it missed measured volumes by 1.5% and five formation enthalpies by 0.1 eV per atom on average. Its competing phases and elements may have used any of our builds. Put on one zero, their energies agreed within 0.13 meV per atom in nine of ten, but about one magnetic run in fifty ended in another state."}, "notes": ["A learned potential took the relaxation's first steps, and DFT finished it. No distortion of lower symmetry was looked for, except any that an order of spins or orbitals brings, so the crystal may be unstable against one.", "The hull is built from a list of measured and predicted phases of these elements, in the same method. Most of those were relaxed by a learned potential and then loosely by DFT, which in a few left the potential's cell as it was.", "A label such as K1 counts that element's sites, in the structure's order.", "Our list of phases has no other structure of this formula, so none was compared.", "Er is calculated as trivalent, with its 4f electrons held in the core, so their moment and levels are left out. Its PAW file is pslibrary's, regenerated with an added f projector that was set by agreement with VASP.", "Holding 4f in the core leaves false steps in formation energy from one lanthanide to the next. In our tests against measurement, and relative to La₂O₃, the sesquioxides in plain r²SCAN are bound too weakly by 0.4 eV for each Pr, 0.25 for Nd and 0.1 for Sm, and too strongly by up to 0.1 for Tb to Er and 0.2 for Tm. Gd's and Lu's, with 4f in the valence, are 0.15 and 0.2 too weak on that scale. The steps are smaller in alloys. The energy above the hull mostly cancels these steps. A frozen 4f shell overstates the lanthanides' contraction. In our r²SCAN tests against measured cells, insulators' volumes were typically 2% too large with Pr or Nd and 1 to 2% too small with Dy to Tm, against 0.5% too large with Y, La or Lu.", "The gap in r²SCAN is usually too narrow, but the 4f levels that are left out, above all Pr's and Tb's, can really lie inside a wide gap, and make the real one narrower still."], "caution": "Some of these results are doubtful; see the notes after them.", "structure": {"cell": {"a": 6.724, "c": 18.493}, "sites": [["K", "3a", 0, 0, 0], ["K", "9e", 0.5, 0, 0], ["Er", "9d", 0.5, 0, 0.5], ["Sc", "3b", 0, 0, 0.5], ["O", "6c", 0, 0, 0.2285], ["O", "18h", 0.1617, 0.8383, 0.5607]], "relaxed_in": "r²SCAN", "before_relaxation": {"source": "a calculated one from the Alexandria database", "space_group": "R-3m", "cell": {"a": 6.793, "c": 18.684}, "sites": [["K", "3a", 0, 0, 0], ["K", "9e", 0.5, 0, 0], ["Er", "9d", 0.5, 0, 0.5], ["Sc", "3b", 0, 0, 0.5], ["O", "6c", 0, 0, 0.2283], ["O", "18h", 0.1618, 0.8382, 0.5605]]}}, "values": {"formation_energy_eV_per_atom": -3.054, "energy_above_hull_meV_per_atom": 11, "band_gap_eV": 4.38, "density_g_per_cm3": 5.72, "volume_Å3_per_atom": 15.09, "magnetic_order_without_4f_moments": "none", "dimensions_of_bonding": 3, "is_polar": false, "nearest_neighbours_Å": {"Sc–O": 2.19, "Er–O": 2.25, "K–O": 2.74}, "neighbours": {"K1": "6 O at 2.80 Å [KO₆ octahedron, angles 76 to 104°]", "K2": "6 O at 2.74 Å", "Er": "6 O (2 at 2.25 and 4 at 2.27 Å) [ErO₆ octahedron, angles 80 to 100°]", "Sc": "6 O at 2.19 Å [ScO₆ octahedron, angles 84 to 96°]", "O1": "3 Er at 2.25 Å and 3 K at 2.74 Å", "O2": "1 Sc at 2.19 Å, 2 Er at 2.27 Å and 3 K (2 at 2.74 and 1 at 2.80 Å)"}, "shortest_distances_of_other_pairs_Å": {"K–K": 3.36, "Er–Er": 3.36, "Er–Sc": 3.36, "K–Er": 3.64, "K–Sc": 3.64}, "lowest_mixture_of_other_formulas": [{"formula": "KErO2", "space_group": "R-3m", "share_of_atoms": 0.75, "formation_energy_eV_per_atom": -3.078, "structure_is_from": "the Materials Project"}, {"formula": "KScO2", "space_group": "R-3m", "share_of_atoms": 0.25, "formation_energy_eV_per_atom": -3.025, "structure_is_from": "the Materials Project"}], "energy_above_that_mixture_meV_per_atom": 11}, "notes_on_the_results": {"notes": ["Through its 6 O, Er shares edges with 4 Er and 2 Sc. Through its 6 O, Sc shares edges with 6 Er. That count leaves out K.", "The formation energy is relative to bcc K, hcp Er (taken without spin, though weak 5d moments would lower that metal by about 20 meV per atom in r²SCAN with 4f frozen), hcp Sc (ferromagnetic in r²SCAN, unlike the real metal; the moments lower that metal by about 40 meV per Sc atom) and O₂ molecules.", "No moments survive from a start with parallel spins.", "Whether the band gap is direct is left open, since the calculated cell is nearly 4 copies of a smaller one, whose bands it folds together."]}, "run_times": {"relaxation_and_ground_state": ["The learned potential PET-OMat, first guess at the structure, which DFT may not use (16 atoms): 10 s on 4 vCPUs (AMD EPYC).", "Our DFT code, r²SCAN single point, 2 runs (16 atoms): 7 s (50 k-points, spin-polarised) and 7 s (196 k-points) on 4 vCPUs (AMD EPYC).", "Our DFT code, r²SCAN relaxation (16 atoms, 50 k-points, 4 steps): 7 s on 4 vCPUs (AMD EPYC).", "Our DFT code, r²SCAN single point with band energies, 2 runs (16 atoms, 50 k-points): 4 s (bands at 3 k-points) and 9 s (bands at 32 k-points) on 4 vCPUs (AMD EPYC).", "Together these used 2.9 vCPU-minutes."]}}